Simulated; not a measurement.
{"formula": "HfTiO4", "space_group": "P2_12_12", "property": "effective masses", "method": {"name": "r²SCAN without spin–orbit coupling or phonons, as the bare bands' conductivity masses, averaged over each edge's carriers at 300 K", "program": "The DFT code and BoltzTraP2 26.3.1"}, "notes": ["A carrier's mass is the harmonic mean over directions.", "The distance to the next band is the least at one k-point, among the states within 0.1 eV of the edge.", "The remaining notes are on the crystal's structure and ground state.", "In a wide-gap oxide of Ti, V, Nb, Ta, Mo or W, the gap in r²SCAN is typically 0 to 15% below the measured edge of absorption, by our tests."], "caution": "Some of these results are doubtful; see the notes after them.", "values": {"electron_mass_mₑ": 5.6, "electron_masses_by_direction_mₑ": {"along a": 2.8, "along b": 7.7, "along c": 23}, "electron_density_of_states_mass_mₑ": 6.4, "effective_density_of_conduction_states_at_300_K_per_cm3": 4.1e+20, "conduction_bottom_at": "Γ", "distance_to_the_next_conduction_band_eV": 0.0, "hole_mass_mₑ": 2.9, "hole_masses_by_direction_mₑ": {"along a": 2.0, "along b": 3.7, "along c": 4.0}, "hole_density_of_states_mass_mₑ": 3.1, "effective_density_of_valence_states_at_300_K_per_cm3": 1.4e+20, "valence_top_at": "Γ", "distance_to_the_next_valence_band_eV": 0.04}, "structure": {"cell": {"a": 4.707, "b": 5.083, "c": 5.635}, "sites": [["Hf", "2a", 0, 0, 0.0805], ["Ti", "2b", 0, 0.5, 0.4276], ["O", "4c", 0.2192, 0.3393, 0.147], ["O", "4c", 0.2358, 0.8246, 0.3748]], "relaxed_in": "r²SCAN", "starting_structure": "a calculated one from the Materials Project"}, "ground_state": {"method": "r²SCAN", "program": "dft", "energy_above_hull_meV_per_atom": 44, "magnetic_order": "none"}, "notes_on_the_results": {"notes": ["The remaining notes are on the crystal's structure and ground state.", "Another structure of this formula, one from the Materials Project in space group P1, lies 15 meV per atom below the crystal."], "on_the_method": {"known_error": "We have no test on bands as narrow as its electrons', whose masses depend strongly on the functional, and whose real carriers often hop as small polarons, while in our tests the holes' masses of nine semiconductors were 13% off HSE06's."}}, "run_times": {"this_property": ["r²SCAN single point with band energies (12 atoms, 72 k-points, bands at 84 k-points): 18 s on 4 vCPUs (AMD EPYC).", "r²SCAN single point with band energies, 4 runs (12 atoms, 72 k-points): from 11 s (bands at 250 k-points) to 44 s (bands at 320 k-points) on 16 vCPUs, summing to 80 s.", "BoltzTraP2, band interpolation and Boltzmann transport (12 atoms, 8 bands, 588 irreducible k-points): 9 s on 4 vCPUs (Intel Xeon).", "Together these used 23 vCPU-minutes."]}}